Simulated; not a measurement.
{"formula": "Sr2HfVO6", "space_group": "C2/m", "property": "magnetic ordering temperature, exchange couplings and magnons", "method": {"name": "r²SCAN+U (U = 1 eV on V) fit to collinear orders' energies, with a classical Monte Carlo", "program": "The DFT code and UppASD 6.0.2", "known_error": "On oxides and fluorides with a U it was mostly too low, and came within a quarter of the measured ordering temperature for 7 of 9 in our first test but only 1 of 11 in a second, where it gave 0.1 to 2 times the measured one, and it was far too high for a ferromagnetic iodide."}, "notes": ["The couplings are from the energies of collinear orders, with the relaxed crystal held. 20 runs were made, in cells of up to 40 atoms. The k-meshes have 36 to 90 points.", "The magnons are from linear spin-wave theory without anisotropy.", "The Curie–Weiss temperature is much rougher than an ordering temperature, and can have the wrong sign where couplings compete.", "A coupling's neighbours are the number of such pairs that an atom of its first site has, on average.", "With the same couplings, quantum spins S would have mean-field and Curie–Weiss temperatures (S + 1)/S times as large as these classical ones.", "With a U the couplings and magnons may still be too strong. Classical spins order too low, which can hide that in the temperature.", "The values leave out spin–orbit coupling.", "The remaining notes are on the crystal's structure and ground state.", "r²SCAN+U can choose the wrong magnetic order, or give one to a crystal that really has none.", "A U can give moments to a compound with one d electron that really has none, as it does the metal SrVO₃, and VO₂, whose ions really pair."], "structure": {"cell": {"a": 7.81, "b": 8.077, "c": 5.576, "beta": 134.39}, "sites": [["Sr", "4g", 0, 0.2492, 0], ["Hf", "2c", 0, 0, 0.5], ["V", "2d", 0, 0.5, 0.5], ["O", "4h", 0, 0.2549, 0.5], ["O", "4i", 0.2183, 0, 0.0109], ["O", "4i", 0.3004, 0, 0.5739]], "relaxed_in": "r²SCAN+U (U = 1 eV on V)", "starting_structure": "a calculated one from the Alexandria database"}, "values": {"neel_temperature_K": 23, "mean_field_temperature_K": 36, "curie_weiss_temperature_K": -28, "model_keeps_the_order": true, "magnon_bandwidth_meV": 21, "fastest_magnon_speed_km_per_s": 11, "slowest_magnon_speed_km_per_s": 3.2, "mean_spins_with_what_they_induce_μB": {"V": 1.0}, "chief_couplings": [{"pair": "V–V", "distance_Å": 5.58, "neighbours": 4, "spins": "opposed", "J_meV": 0.06}, {"pair": "V–V", "distance_Å": 5.62, "neighbours": 4, "spins": "parallel", "J_meV": 0.29}, {"pair": "V–V", "distance_Å": 5.67, "neighbours": 4, "spins": "opposed", "J_meV": -2.13}, {"pair": "V–V", "distance_Å": 7.97, "neighbours": 2, "spins": "parallel", "J_meV": -0.04}, {"pair": "V–V", "distance_Å": 8.08, "neighbours": 2, "spins": "parallel", "J_meV": -0.07}]}, "ground_state": {"method": "r²SCAN+U", "program": "dft", "energy_above_hull_meV_per_atom": 22, "magnetic_order": "antiferromagnetic"}, "notes_on_the_results": {"notes": ["They are fitted to E = −Σ J e·e over pairs of unit vectors, so a positive J favours parallel spins. There are 7 couplings, out to 8.1 Å, which take in those of longer bonds. Of the couplings, 1 is too small to tell from none, and taken as none. The fit misses the energies by 0.01 meV per spin, where those energies span 9.7 meV per spin.", "All of one atom's couplings add up to: V +9.19 meV. In such a sum each counts as positive where it favours this order. In the model, parallel spins lie 8.2 meV per spin above this order, with the structure held.", "In the model this order is stable against every small turn, so no spiral, canting or other order lies lower.", "The remaining notes are on the crystal's structure and ground state.", "The crystal's relaxation began in space group P-1 with 10 atoms in the primitive cell, and ended within 0.03 Å of the higher symmetry of space group C2/m."]}, "run_times": {"this_property": ["r²SCAN+U single point, 20 runs (spin-polarised): from 18 s (20 atoms, 72 k-points) to 78 s (40 atoms, 45 k-points) on 16 vCPUs, summing to 14 min.", "UppASD, classical Heisenberg Monte Carlo temperature scan with the model's ground state and spin waves (2 spins and 16 couplings per cell, supercells of some thousands of spins): 15 s on 16 vCPUs (Intel Xeon).", "Together these used 3.7 vCPU-hours."]}}